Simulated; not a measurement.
{"formula": "CsNa2BO3", "space_group": "Pmmn", "property": "dielectric response", "method": {"name": "r²SCAN perturbation theory, at 0 K", "program": "dft", "known_error": "In our tests against measurements, in r²SCAN, electronic permittivities of main-group and closed-shell compounds were typically 4% too high (65 crystals), and static ones under 20 were 4% off (85, mostly measured at room temperature)."}, "notes": ["The indices and the reflectance, at normal incidence, hold well below the gap and above the vibrations, and the polarisability is by Clausius and Mossotti's relation. A single permittivity is a mean over directions, and the single index and the reflectance follow from the mean electronic permittivity. The principal indices are listed lowest first, and the birefringence is their spread.", "Tensors have x along a and y in the plane of a and b, and a Born tensor is that of the atom at its site's listed position, with a row for each direction of the field. An element's sites are numbered in the structure's order.", "The listed frequencies are harmonic, at Γ and transverse, with each degenerate set given once. Stability away from Γ wasn't calculated.", "The remaining notes are on the crystal's structure and ground state.", "The gap in r²SCAN is typically 20 to 30% too narrow, by our tests."], "values": {"static_permittivity": 7.21, "electronic_permittivity": 2.73, "ionic_permittivity": 4.47, "refractive_index": 1.65, "principal_refractive_indices": [1.634, 1.654, 1.671], "birefringence": 0.036, "reflectance_below_the_gap": 0.061, "electronic_polarisability_Å3_per_formula_unit": 8.79, "static_permittivity_tensor": [[7.51, 0, 0], [0, 6.5, 0], [0, 0, 7.61]], "electronic_permittivity_tensor": [[2.79, 0, 0], [0, 2.67, 0], [0, 0, 2.74]], "born_charges_e": [{"site": "Cs", "mean": 1.33, "tensor": [[1.58, 0, 0], [0, 1.25, 0], [0, 0, 1.14]]}, {"site": "Na", "mean": 1.08, "tensor": [[1.04, 0, 0], [0, 1.05, -0.03], [0, -0.05, 1.16]]}, {"site": "B", "mean": 1.75, "tensor": [[2.49, 0, 0], [0, 0.43, 0], [0, 0, 2.32]]}, {"site": "O1", "mean": -1.79, "tensor": [[-1.75, 0, 0], [0, -1.34, 0], [0, 0, -2.29]]}, {"site": "O2", "mean": -1.72, "tensor": [[-2.2, 0, -0.48], [0, -1.23, 0], [-0.44, 0, -1.74]]}], "infrared_active_frequencies_cm-1": [107, 112, 116, 178, 200, 202, 218, 226, 249, 272, 551, 594, 792, 888, 1134, 1230], "permittivity_that_each_adds": [0.25, 0.18, 0.7, 0.05, 0.48, 0.08, 0.76, 0.87, 0.78, 0.02, 0.01, 0.01, 0.03, 0.0, 0.14, 0.1], "other_optical_frequencies_cm-1": [64, 69, 72, 130, 139, 142, 153, 171, 194, 199, 202, 208, 222, 230, 238, 241, 254, 555, 590, 793, 886, 1163, 1233], "highest_polar_longitudinal_frequency_cm-1": 1301}, "structure": {"origin_choice": 2, "cell": {"a": 5.791, "b": 6.227, "c": 5.576}, "sites": [["Cs", "2a", 0.25, 0.25, 0.13], ["Na", "4e", 0.25, 0.5184, 0.6398], ["B", "2b", 0.25, 0.75, 0.2194], ["O", "2b", 0.25, 0.75, 0.9719], ["O", "4f", 0.544, 0.25, 0.6497]], "relaxed_in": "r²SCAN", "starting_structure": "a measured one from the Crystallography Open Database"}, "ground_state": {"method": "r²SCAN", "program": "dft", "energy_above_hull_meV_per_atom": 0, "magnetic_order": "none"}, "notes_on_the_results": {"notes": ["Of the 4.47 that the ions add to the mean permittivity, 0.87 comes from the vibration at 226 cm⁻¹ (kinetic energy 49% Na and 44% O), 0.78 from that at 249 cm⁻¹ (68% Na and 27% O) and 0.76 from that at 218 cm⁻¹ (49% O and 45% Na). The lowest vibration that adds 0.1 or more is at 107 cm⁻¹ (44% Cs, 31% Na and 22% O), and adds 0.25. The polar vibrations' mean frequency, weighted by what each adds and taken over inverse squares, is 173 cm⁻¹.", "The lowest optical vibration's kinetic energy is 89% Cs, and the highest one's 75% B and 25% O.", "The structure's symmetry forbids piezoelectricity."]}, "run_times": {"this_property": ["r²SCAN DFPT Γ-point phonons, permittivity and Born charges with their ground state (14 atoms, 54 k-points, further k-points of its own for the field's response): 16 s on 16 vCPUs (AMD EPYC)."]}}